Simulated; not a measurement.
{"formula": "LaAl3", "space_group": "P6_3/mmc", "property": "relaxed structure and ground state", "method": {"name": "PBEsol", "program": "dft", "in_general": "The crystal is relaxed with density functional theory in a plane-wave PAW code, using PBEsol, a GGA functional, with spin. DFT starts from a learned potential's guess (PET-MAD or PET-OMat) where that lies near the starting structure, and from the starting structure too where the guess goes far. A few collinear magnetic orders are tried wherever a moment survives, and the relaxation keeps the starting symmetry unless such an order lowers it. All this is at 0 K, for perfectly ordered crystals, without zero-point energy, spin–orbit coupling, a Hubbard U or long-range dispersion forces."}, "values": {"volume_Å3_per_atom": 21.68, "density_g_per_cm3": 4.21, "formation_energy_eV_per_atom": -0.436, "band_gap_eV": 0.0, "magnetic_order": "none"}, "structure": {"cell": {"a": 6.598, "c": 4.599}, "sites": [["La", "2c", "1/3", "2/3", 0.25], ["Al", "6h", 0.8606, 0.7212, 0.25]], "relaxed_in": "PBEsol", "starting_structure": "a calculated one from the Materials Project", "before_relaxation": {"space_group": "P6_3/mmc", "cell": {"a": 6.695, "c": 4.622}, "sites": [["La", "2c", "1/3", "2/3", 0.25], ["Al", "6h", 0.8645, 0.729, 0.25]]}}, "notes_on_the_results": {"notes": ["Relaxed LaAl₃: space group P6_3/mmc, 8 atoms in the primitive cell, 21.68 Å³ per atom, 4.21 g/cm³", "Neighbours: La has 12 Al (6 at 3.19 and 6 at 3.31 Å) [distorted anticuboctahedron]. Al has 6 Al (2 at 2.76 and 4 at 2.80 Å) and 4 La (2 at 3.19 and 2 at 3.31 Å).", "Formation energy: −0.436 eV per atom, from double hcp La (space group P6_3/mmc) and fcc Al (space group Fm-3m).", "Magnetism: no moments survive from a start with parallel spins.", "Band gap (PBEsol): none, so it is a metal. The density of states at the Fermi level, averaged over about 0.1 eV, is 0.37 per eV per atom."]}, "run_times": {"this_calculation": ["PBEsol single point, 4 runs (8 atoms): from 6 s (704 k-points) to 13 s (216 k-points, spin-polarised, light settings) on 4 vCPUs, summing to 41 s.", "PBEsol relaxation (8 atoms, 288 k-points, 6 steps): 13 s on 4 vCPUs (AMD EPYC).", "PBEsol single point with band energies (8 atoms, 324 k-points, bands at 120 k-points): 16 s on 4 vCPUs (AMD EPYC).", "Together these used 4.7 vCPU-minutes."]}}